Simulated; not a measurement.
{"formula": "ScTa2Fe9", "space_group": "R-3m", "property": "magnetic ground state among collinear orders", "method": {"name": "r²SCAN", "program": "dft", "known_error": "On metals of V to Ni other than oxides and halides in our tests, it told rightly whether a magnet has a net moment or is an antiferromagnet in 82 of 96, made strong magnets' net moments 14% too large on average, and gave moments to 13 of 22 that have no magnetic order. Its competing phases and elements may have used any of our builds. Put on one zero, their energies agreed within 0.13 meV per atom in nine of ten, but about one magnetic run in fifty ended in another state."}, "notes": ["The moments are spins alone, and a site's is that within a sphere whose radius is about 0.4 of its atom's shortest bond.", "A label such as Fe1 counts that element's sites, in the structure's order.", "The values with spin–orbit coupling rest on a further run, with no atom moved and the spins started along c. All the others leave it out.", "The polarisation is averaged over about 0.1 eV.", "Moments that are too large can reverse the polarisation's sign, as they do in iron.", "r²SCAN puts the magnetic metals Cr, Fe and Co too low in energy beside many of their compounds, so one that has been made can seem unstable, most of all where that element is among its competing phases.", "In our tests r²SCAN made most magnetic metals' net moments too large, a few by over half. A weak moment can be several times too large, and even a large one may not be real."], "caution": "Some of these results are doubtful; see the notes after them.", "values": {"magnetic_order": "ferrimagnetic", "kind_of_order_is_decided_in_this_method": true, "net_moment_μB_per_formula_unit": 18.27, "magnetisation_T": 1.32, "site_moments_μB": {"Sc": -0.42, "Ta": -0.64, "Fe1": 2.29, "Fe2": 2.68, "Fe3": 2.4}, "spin_polarisation_at_fermi_level_percent": 8, "with_spin_orbit": {"sizes_of_spin_moments_μB": {"Sc": 0.42, "Ta": 0.62, "Fe": {"from": 2.29, "to": 2.68}}, "net_spin_moment_μB_per_formula_unit": 18.39}, "without_it_on_the_same_k_points": {"sizes_of_spin_moments_μB": {"Sc": 0.42, "Ta": 0.63, "Fe": {"from": 2.29, "to": 2.68}}, "net_spin_moment_μB_per_formula_unit": 18.36}, "list_of_orders": [{"order": "parallel spins on Fe1, Fe2 and Fe3 with Ta opposed", "energy_meV_per_magnetic_atom": 0}, {"order": "spins opposed in none of the Fe1–Fe3 pairs at 2.39 Å, none of the Fe2–Fe3 pairs at 2.45 Å and all at 2.46 Å", "energy_meV_per_magnetic_atom": 125}, {"order": "spins opposed in none of the Fe1–Fe3 pairs at 2.39 Å, all of the Fe2–Fe3 pairs at 2.45 Å and none at 2.46 Å", "energy_meV_per_magnetic_atom": 138}, {"order": "spins opposed in all of the Fe1–Fe3 pairs at 2.39 Å, all of the Fe2–Fe3 pairs at 2.45 Å and none at 2.46 Å", "energy_meV_per_magnetic_atom": 262}]}, "structure": {"cell": {"a": 4.872, "c": 23.591}, "sites": [["Sc", "3a", 0, 0, 0], ["Ta", "6c", 0, 0, 0.1434], ["Fe", "3b", 0, 0, 0.5], ["Fe", "6c", 0, 0, 0.3333], ["Fe", "18h", 0.1652, 0.8348, 0.248]], "relaxed_in": "r²SCAN", "starting_structure": "a calculated one from the Alexandria database"}, "ground_state": {"method": "r²SCAN", "program": "dft", "energy_above_hull_meV_per_atom": 29}, "notes_on_the_results": {"notes": ["By their coarse meshes of k-points, the list's energies can be several meV off.", "This is the lowest state found from 21 collinear starts. The list's distances and energies, per Fe, are from rougher runs with fewer k-points, on the structure relaxed from parallel spins. With the two compared states relaxed and with the full k-points, the best other state whose large spins aren't parallel lies 120 meV per Fe higher. The list leaves out further states, from +142 up."]}}